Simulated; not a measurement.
{"formula": "CaScZn10", "space_group": "Pmmm", "property": "optical response and colour of a metal", "method": {"name": "r²SCAN", "program": "dft", "known_error": "In our tests on 21 metals, its reflectance near 633 nm missed the measured one by 4 percentage points in the median, but by 19 to 28 in copper, TiN and AuAl₂, and in an earlier test by 38 in VN."}, "notes": ["The spectrum is that of independent particles, without local fields or spin–orbit coupling. The free electrons' damping isn't calculated, but taken as 0.1 eV. The transitions between bands are smeared by 0.1 eV, and their lifetimes, which would smooth peaks and dips, are left out.", "A reflectance is a flat surface's at normal incidence, and the colour is that of its mirror reflection in daylight. They and ε are means over polarisations. The film is free-standing and has that mean ε, and the sunlight is AM1.5G. The sphere is far smaller than the wavelength, and a value for a range is a mean over photon energy.", "The lowest plasmon is taken as the first energy at which ε₁ rises through zero with an ε₂ under 2, or under 5 if that zero is sharp. The strongest peak of energy loss can lie far higher. Over 8 eV ε₁ often grazes zero, so the plasmon can be many eV wide, and another zero could have counted. Its energy hasn't been tested against measurement."], "values": {"unscreened_plasma_energy_of_free_electrons_eV": 5.19, "least_unscreened_plasma_energy_over_polarisations_eV": 4.58, "polarisation_of_plasmon_and_onset": "along a", "lowest_plasmon_eV": 11.77, "interband_onset_eV": null, "reflectance_percent": {"450 nm": 59, "550 nm": 55, "633 nm": 55, "650 nm": 54}, "permittivity_at_633_nm": {"ε1": 2.5, "ε2": 23}, "interband_ε2": {"0.5 eV": 73, "0.75 eV": 36, "1 eV": 17, "1.25 eV": 15, "1.5 eV": 18, "2 eV": 23, "3 eV": 20, "5 eV": 6.2}, "colour_CIELAB": {"L*": 79, "a*": 1, "b*": -3, "C*": 3}, "sunlight_absorbed_by_an_opaque_piece_percent": 38, "daylight_through_a_10_nm_film_percent": 19, "width_of_hyperbolic_range_eV": 0.0, "absorption_of_a_small_sphere_in_water_um2_per_um3": {"400 to 700 nm": 11, "700 to 1350 nm": 6.6}, "mean_interband_ε2_from_800_to_2500_nm": 27}, "structure": {"cell": {"a": 4.141, "b": 5.222, "c": 9.041}, "sites": [["Ca", "1a", 0, 0, 0], ["Sc", "1g", 0, 0.5, 0.5], ["Zn", "1d", 0.5, 0, 0.5], ["Zn", "1f", 0.5, 0.5, 0], ["Zn", "2q", 0, 0, 0.3393], ["Zn", "2r", 0, 0.5, 0.1733], ["Zn", "4v", 0.5, 0.2549, 0.2579]], "relaxed_in": "r²SCAN", "starting_structure": "a calculated one from the Alexandria database"}, "ground_state": {"method": "r²SCAN", "program": "dft", "energy_above_hull_meV_per_atom": 14, "magnetic_order": "none"}, "notes_on_the_results": {"notes": ["The free electrons' plasma energy is 5.19 eV (5.9 along a, 5.0 along b and 4.6 along c). The plasmon is given for light polarised along a, where the crystal conducts best. That polarisation's ε₁ first rises through zero at 1.42 eV, but with an ε₂ of 18 that is too damped to count as a plasmon. The lowest zero that is sharp, or has little loss, is the plasmon at 11.77 eV.", "Up to 8 eV, the mean ε₂ of the transitions between bands has a local peak of 23 at 2.0 eV. For light polarised along a, the ε₂ of the transitions between bands is already over 1 at 0.3 eV, the lowest energy that is looked at, so no onset is given. A clear window, in which it stays under 1 just above the plasmon, is looked for only where the plasmon lies under 5 eV.", "At 633 nm, depending on the polarisation, it reflects 53% along a, 56% along b and 55% along c, a contrast of 3 points.", "Between 0.5 and 5 eV, a small sphere of it in water absorbs with its most prominent peak at 1.37 eV, where its cross-section for each volume is 9.1 μm² per μm³ and ε is −2.9 + 14i for the polarisation that absorbs most. By 5 eV that cross-section has risen further, to 66. The sphere's plasmon needs ε₁ near −3.5 and a small ε₂.", "From 2.10 eV to 2.59 eV, ε₁ is negative for one polarisation and positive for another, and that is the widest of several such stretches. But to count as hyperbolic it has to be larger in size than ε₂ in both, and no such range is 0.05 eV wide. Within that stretch it comes nearest at 2.52 eV, where ε is −0.37 + 23i along a, −1.4 + 22i along b and 1.6 + 22i along c."]}, "run_times": {"this_property": ["r²SCAN single point with independent-particle optics (12 atoms, 320 k-points, 160-point k-mesh for the optics, 141 bands, k·p interpolation between the k-points): 2.4 min on 4 vCPUs (AMD EPYC)."]}}